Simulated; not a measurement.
{"formula": "Cs3Y(PO4)2", "space_group": "P2_1", "property": "point defect", "of": {"defect": "Y on Cs's site", "site": ["Cs", "2a", 0.332, 0.5965, 0.9572]}, "method": {"name": "r²SCAN supercell at one k-point, searched from several starting structures in PBEsol, corrected for its size, and set against HSE06's band edges", "program": "VASP 6.6.1, with our DFT code for the band edges and the permittivity, and pydefect 0.10.1 for the correction"}, "notes": ["Only the nearest neighbours are listed, so longer bonds may be left out. Where Y has a partly filled d shell, its levels are less sure, since r²SCAN misplaces such a shell. HSE06 often makes so wide a gap too narrow, by a few tenths of an eV or, in the widest, by over 2 eV, so levels may lie further from one edge or both than is given, and one just inside the true gap may be missed. The edges' error also passes into the formation energies of charged states, and of those with a shallow or localised carrier.", "The remaining notes are on the crystal's structure and ground state.", "The gap in r²SCAN is typically 20 to 30% too narrow, by our tests."], "caution": "Some of these results are doubtful; see the notes after them.", "values": {"host_band_gap_eV": 6.26, "stable_charges": [2, 1, 0], "further_charges_may_be_stable": true, "transition_levels": [{"charges": "+2/+1", "above_valence_band_eV": 4.85, "below_conduction_band_eV": 1.4}, {"charges": "+1/0", "above_valence_band_eV": 5.37, "below_conduction_band_eV": 0.89}], "formation_energy_with_fermi_level_at_valence_band_top_eV": {"+2": -4.79, "+1": 0.06, "0": 5.43}, "formation_energy_with_fermi_level_in_mid_gap_eV": 1.46, "growth_for_these_energies": {"favours_the_defect": "most", "chemical_potentials_from_elements_at_0_K_eV": {"Y": -3.8, "Cs": -1.08}, "in_equilibrium_with": ["solid YPO₄ from the Materials Project", "solid Cs₃P₇ from the Materials Project", "solid Y₂O₃ from the Materials Project"]}, "opposite_growth": {"chemical_potentials_from_elements_at_0_K_eV": {"Y": -9.14, "Cs": -2.55}, "in_equilibrium_with": ["O₂ gas at 1000 K and 1 bar", "solid Cs₄P₂O₇ (structure by analogy)"], "adds_to_formation_energy_eV": 3.87}, "unpaired_electrons": {"+2": 0, "+1": 1, "0": 0}, "capture_of_a_carrier": {"charge_before": 1, "captures": "hole", "zero_phonon_line_eV": 4.85, "relaxation_energy_eV": 1.17, "mean_phonon_energy_meV": 44, "huang_rhys_factor": null, "classical_barrier_to_nonradiative_capture_eV": 2.89, "emission_peak_if_radiative_eV": 3.68, "emission_width_at_300_K_eV": 0.64}}, "structure": {"cell": {"a": 10.253, "b": 10.378, "c": 10.591, "beta": 107.64}, "sites": [["Cs", "2a", 0.0099, 0, 0.2952], ["Cs", "2a", 0.0315, 0.35, 0.1659], ["Cs", "2a", 0.2728, 0.0624, 0.0662], ["Cs", "2a", 0.2811, 0.4776, 0.5184], ["Cs", "2a", 0.332, 0.5965, 0.9572], ["Cs", "2a", 0.4768, 0.8974, 0.7207], ["Y", "2a", 0.1587, 0.1453, 0.6628], ["Y", "2a", 0.3428, 0.79, 0.3361], ["P", "2a", 0.0978, 0.6704, 0.1491], ["P", "2a", 0.1334, 0.7984, 0.5762], ["P", "2a", 0.3627, 0.1351, 0.4261], ["P", "2a", 0.3991, 0.2735, 0.8464], ["O", "2a", 0.0119, 0.2486, 0.4992], ["O", "2a", 0.0228, 0.1529, 0.7928], ["O", "2a", 0.0565, 0.616, 0.0089], ["O", "2a", 0.1149, 0.9369, 0.6248], ["O", "2a", 0.1422, 0.8146, 0.1547], ["O", "2a", 0.201, 0.7119, 0.6939], ["O", "2a", 0.2185, 0.8039, 0.4783], ["O", "2a", 0.2282, 0.6024, 0.2411], ["O", "2a", 0.2672, 0.3391, 0.7559], ["O", "2a", 0.2795, 0.1238, 0.5238], ["O", "2a", 0.2908, 0.2207, 0.3088], ["O", "2a", 0.3634, 0.1266, 0.8314], ["O", "2a", 0.3854, 0.9982, 0.3764], ["O", "2a", 0.434, 0.3152, 0.9904], ["O", "2a", 0.4785, 0.8002, 0.2072], ["O", "2a", 0.4942, 0.6908, 0.4988]], "relaxed_in": "r²SCAN", "starting_structure": "a measured one from the Crystallography Open Database"}, "ground_state": {"method": "r²SCAN", "program": "our DFT code", "energy_above_hull_meV_per_atom": 0, "magnetic_order": "none"}, "notes_on_the_results": {"notes": ["Charges from +2 to 0 were calculated, in a supercell of 56 atoms whose images lie 10.3 Å apart. There, at one mean-value k-point, away from Γ, VASP relaxed 13 defect structures with PBEsol, and then, with r²SCAN, the best at each charge that the defect held. A relaxation stops, often at its first step in the second functional, once it is predicted to gain under 4 meV more in the first or 8 meV in the second, and that gain is counted. One that runs out of steps may have up to 50 meV left. The size correction (after Kumagai and Oba) uses a static permittivity of 7.4 to 8.8 by axis. Of the six sites that Cs has, only three were calculated.", "Aligned by the mean electrostatic potential, HSE06's valence-band top lies 0.81 eV below r²SCAN's, and its conduction-band bottom 0.16 eV above r²SCAN's, whose gap is 5.28 eV with the supercell's settings. Unless it is said below, a deep level stays put while those edges move, so its depth changes by that edge's shift.", "At a charge of +2, it has 5 O at 2.21 to 2.44 Å and 1 P at 3.00 Å, where Cs had 8 O at 2.96 to 3.48 Å and 1 P at 3.44 Å (of which 3 O are now 3.72 to 3.89 Å away), and lies 0.4 Å off the site, and 2 O atoms have moved 1.4 to 1.6 Å off their sites. At a charge of +1, with one unpaired electron and 62% of the atoms' spin on one Y, it has 5 O at 2.25 to 2.44 Å and 1 P at 3.00 Å, where Cs had 8 O at 2.96 to 3.48 Å and 1 P at 3.44 Å (of which 3 O are now 3.82 to 4.12 Å away), and lies 0.8 Å off the site, and one O atom has moved 1.7 Å towards the defect's site. At a charge of 0, it has 4 O at 2.21 to 3.44 Å and 1 P at 3.36 Å, where Cs had 8 O at 2.96 to 3.48 Å and 1 P at 3.44 Å (of which 4 O are now 3.51 to 4.41 Å away), and lies 1.0 Å off the site, and one O atom has moved 1.2 Å towards the defect's site.", "At a charge of +1 the defect can capture a hole from the valence-band top, which frees 4.85 eV. The atoms then move, by 7.6 amu^½ Å in mass-weighted distance, and give 1.17 eV to phonons, so the emission peaks at 3.68 eV. Of that relaxation, 0.44 eV is the correction for the cell's size, mostly for the ions' polarisation beyond it. The motion and its forces are only those within the cell. By the forces that set off that motion, the phonons' mean energy is 44 meV, and so the Huang–Rhys factor is 27. That makes the band 0.53 eV wide at half its height in the cold, and 0.64 eV at 300 K. The two states' parabolas cross 2.9 eV up, which is the classical barrier to capture without light. Any error in HSE06's gap passes into these energies. Stiff modes rule the phonons' mean energy, and far softer ones the atoms' motion, so that Huang–Rhys factor can't be trusted. The hole is taken from its band's edge, though by this method it first traps itself in this crystal, by 1.05 eV, which would lower the zero-phonon line by as much. In our tests in GaN, this method's emission peaks were 0.15 to 0.9 eV too low.", "It didn't settle on every site, so a lower one may have been missed. No run was made at a negative charge, since the search stops where PBEsol shows no level of the defect's own for more electrons, so such a state isn't ruled out.", "O₂ is taken as no richer than at 1000 K and 1 bar, and all else is at 0 K. With the Fermi level less than 2.40 eV above the valence-band top its energy is below zero, so it would form until it had pushed the Fermi level back."], "on_the_method": {"known_error": "This sort of defect wasn't checked systematically, but donors' levels deeper than 0.1 eV were 0.4 eV from measured ones on average, and anion vacancies' 0.6 eV; formation energies were 0.5 eV off for Schottky and Frenkel pairs, nearly all in halides, and a like calculation of neutral oxygen vacancies was 0.8 eV off."}}, "run_times": {"this_property": ["Our DFT code, r²SCAN single point (56 atoms, 12 k-points): 16 s on 16 vCPUs (AMD EPYC).", "Our DFT code, HSE06 single point with band energies (56 atoms, 6 k-points, bands at 1 k-point): 6.7 min on 32 vCPUs (Intel Xeon).", "Our DFT code, r²SCAN single point with band energies (56 atoms, 3×3×3 k-mesh, bands at 4 k-points): 20 s on 16 vCPUs (AMD EPYC).", "Our DFT code, r²SCAN DFPT Γ-point phonons, permittivity and Born charges with their ground state (56 atoms, 12 k-points, further k-points of its own for the field's response): 5.5 min on 16 vCPUs (AMD EPYC).", "pydefect, finite-size charge corrections, 12 runs: 2 to 3 s each on 4 vCPUs (AMD EPYC), summing to 28 s.", "Its runs, timed or not, include those on the perfect crystal, and any on an element, but not those behind its hull of competing phases."]}}